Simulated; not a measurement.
{"formula": "CuMg2GaSe4", "space_group": "I-42m", "property": "self-trapping of a carrier as a small polaron", "of": {"carrier": "hole"}, "method": {"name": "r²SCAN supercell at one k-point, searched from several distortions in PBEsol, with the carrier's self-interaction avoided by taking its energy from an orbital of the distorted, neutral cell and its forces from a run with a twentieth of it, and corrected for the cell's size", "program": "VASP 6.6.1, with our DFT code for the permittivities, and pydefect 0.10.1 for the correction", "known_error": "In 34 cases in oxides and halides, of which only three were free holes, it agreed with measurement on whether a carrier traps itself."}, "notes": ["A starting distortion around a single atom was calculated for Cu and Se, and for no other element.", "The remaining notes are on the crystal's structure and ground state.", "r²SCAN puts Cu's and Ag's filled d levels too high, so such a compound's gap is typically 0.6 to 1.1 eV too narrow, and can close."], "values": {"trapping_energy_eV": 0.0}, "structure": {"cell": {"a": 5.779, "c": 11.509}, "sites": [["Cu", "2a", 0, 0, 0], ["Mg", "4d", 0, 0.5, 0.25], ["Ga", "2b", 0, 0, 0.5], ["Se", "8i", 0.2481, 0.2481, 0.3837]], "relaxed_in": "r²SCAN", "starting_structure": "a calculated one, made by putting other elements into a structure from the Materials Project or the Crystallography Open Database and relaxing it with the learned potential PET-OMat"}, "ground_state": {"method": "r²SCAN", "program": "our DFT code", "energy_above_hull_meV_per_atom": 30, "magnetic_order": "none"}, "notes_on_the_results": {"notes": ["The supercell has 48 atoms, and its images lie 10.8 Å apart. In that cell, at one mean-value k-point, away from Γ, VASP relaxed five starting distortions with PBEsol, in which none bound the hole, and then the likeliest of them with r²SCAN. In r²SCAN, at that k-point, the undistorted cell's highest filled orbital is 67% on Cu and 31% on Se, counting only what lies within spheres about the atoms. The hole's level is the energy of the highest filled orbital of the distorted, neutral cell.", "A localised hole is only metastable, and costs 0.03 eV more than a free one at the valence-band top. So the trapping energy is given as 0, though that cost is within this method's error. Its level lies 0.11 eV above that edge, and the distortion costs 0.14 eV.", "61% of its orbital is on one Cu. The Cu's 4 bonds to Se, of 2.46 Å, change by between −0.01 and +0.02 Å.", "These energies already include pydefect's correction for the cell's small size, mostly for the ions' polarisation beyond it. It lowers the hole's energy by 0.08 eV and deepens its level by 0.15 eV, but those parts depend on the supercell, and only the totals belong to the crystal. The correction uses a high-frequency permittivity of 5.8 to 6.3 by axis, and a static permittivity of 8.4 to 8.6 by axis."]}, "run_times": {"this_property": ["Our DFT code, r²SCAN single point (8 atoms, 75 k-points): 12 s on 4 vCPUs (Intel Xeon Platinum 8488C).", "Our DFT code, r²SCAN DFPT Γ-point phonons, permittivity and Born charges with their ground state (8 atoms, 147 k-points, further k-points of its own for the field's response): 2.2 min on 4 vCPUs (Intel Xeon 6975P-C).", "pydefect, finite-size charge corrections, 3 runs: 3 to 4 s each on 4 vCPUs (AMD EPYC), summing to 10 s."]}}